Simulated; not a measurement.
{"material": "amorphous SiO₂/largely crystalline HfO₂ with an oxide layer of 50% Ti and 50% U", "family": "dipole layers between amorphous silica and largely crystalline hafnia", "design": {"dopant": "U", "codopant": "Ti", "share": 50}, "added_cations_1e14_per_cm2": {"Ti": 3.63, "U": 3.63}, "method": "Learned potentials made this structure. NEP89 quenched the two films, and PET-MAD relaxed them, and then, with every mass set to 25 u, melted the middle of the stack at 5000 K, held it at 3200 K for 4.5 ps, cooled it to 1400 K in 9 ps and then to 100 K, and relaxed it. r²SCAN at 500 eV (PAW, Γ point, dipole correction) then relaxed it for up to 12 steps, towards 0.12 eV/Å. Atoms tagged 0 stayed where the potentials put them, and those tagged 2 moved as one body. The undoped stacks' and crystalline oxides' values were calculated beforehand in the DFT code, with the same PAW files. A threshold shift is the vacuum step of a blank, which is the same stack with a layer of HfO₂, less this stack's.", "check_against_measurements": "This method missed its check: for six elements, differences between mean shifts were 0.32 V off, where 0.25 was allowed and predicting no change gives 0.44. That supports a large change's direction, and not its size. The other quantities are unchecked. Measured with Ti alone, in other stacks: about +0.25 V for 1 nm of its oxide (Maeng et al., Applied Physics Letters 96, 082905, 2010). No measured shift was compared for U.", "limits": "There is no silicon channel, gate metal or fixed charge, and the layer was put at the interface by hand. The potentials have no explicit long-range electrostatics. PET-MAD's energies favour large dipoles more than r²SCAN's do, so it probably exaggerates differences between layers. The slab's free faces can set its gap. The melt's height is fixed by an assumed volume for each oxide, which the added thickness mostly repeats.", "note": "This is one small glass. Its step scatters from glass to glass by 0.6 to 1.2 V, depending on the layer, so only the mean of many is a prediction. A state's shares are as the DFT code divides it among the atoms, and another division would give other shares.", "zero_of_the_shifts": "The blank only adds HfO₂ to HfO₂, which should shift nothing, yet its vacuum step lies 0.26 ± 0.05 V from that of the stack with no layer, for an unknown cause. So the zero of these shifts is unsure by about that much, and those from the blank were mostly more negative than the measured ones. This layer's mean shift is negative from the blank and positive from the stack with no layer, so the calculation doesn't show which way it moves a threshold.", "threshold_shift_of_all_cells_V": {"mean": -0.193, "standard_error": 0.068, "cells": 116, "mean_from_the_stack_with_no_layer": 0.072}, "left_out_of_the_mean_because": "the gap was under 0.2 eV", "r2SCAN": {"vacuum_step_hafnia_less_silica_eV": -2.754, "slab_gap_eV": 0.027, "highest_filled_state_shares": {"O": 0.95, "Si": 0.04, "Hf": 0.0, "Ti": 0.0, "U": 0.0}, "lowest_empty_state_shares": {"O": 0.11, "Si": 0.0, "Hf": 0.01, "Ti": 0.0, "U": 0.87}, "threshold_shift_V": 0.827, "largest_force_left_eV_per_angstrom": 0.299, "dopants": {"Ti": {"effective_coordination_number": 4.6, "oxygen_bond_angstrom": 1.89, "share_of_its_oxygens_on_Si": 0.45, "share_of_its_oxygens_on_Hf": 0.5}, "U": {"effective_coordination_number": 4.64, "oxygen_bond_angstrom": 2.045, "share_of_its_oxygens_on_Si": 0.14, "share_of_its_oxygens_on_Hf": 0.67}}, "Si_O_Si_bridges": 40, "oxygens_on_one_Si": 16, "O_O_bonds": 0}, "structure_from_the_learned_potentials": {"cell_angstrom": [10.5, 10.5, 30.0], "elements": "O O O O Si O O Si Si Si O O Si O O O O Si Si O O O O O Si Si O Si O O O O O Si Si Si O Si Si Si Si O O O O O O Si O O O O O O O O O O Si Si Si O O Si O O Si O O O Si O O O O O Hf O O Hf O O O O Hf O O O O O O O Hf O Hf O Hf O O Hf O O Hf Hf Hf Hf O Hf Hf O O Hf O O Hf O O O O O O Hf Hf O Hf O O O O O Hf Hf Hf O O Hf O Hf O O Hf O O O O O O O Ti Ti Ti O O O O O O U O O O U O U U O Ti O O O O O", "tags": "1011010000011000100100010110010101111111100011011001010111101110100100012111122221221221111122111222111211122112121221212111211212122222122112221111111111111111111111111111", "positions_angstrom": [[2.229, 9.626, 10.286], [8.428, 9.501, 7.549], [1.23, 2.491, 9.7], [0.359, 9.898, 18.889], [6.46, 1.243, 6.073], [9.18, 5.816, 12.733], [7.334, 5.438, 5.79], [0.918, 10.482, 6.587], [5.293, 10.36, 8.318], [8.407, 6.592, 6.248], [3.147, 2.494, 6.156], [9.019, 3.712, 11.011], [6.548, 8.544, 11.179], [2.041, 4.934, 6.126], [6.105, 4.55, 8.04], [6.341, 0.931, 7.665], [5.276, 0.14, 9.888], [0.314, 2.493, 8.4], [7.405, 8.448, 8.245], [3.581, 10.168, 12.559], [0.814, 1.424, 7.31], [8.409, 8.034, 5.418], [5.873, 8.886, 7.856], [4.975, 5.288, 10.224], [0.693, 5.272, 6.994], [5.677, 1.593, 10.533], [5.203, 1.695, 12.056], [3.574, 0.929, 6.201], [9.287, 2.164, 8.793], [4.85, 2.706, 9.742], [3.861, 0.274, 7.677], [5.089, 7.929, 10.785], [2.281, 0.068, 5.689], [0.877, 9.312, 9.406], [2.22, 9.608, 11.938], [1.988, 6.466, 12.567], [6.907, 4.468, 12.378], [1.402, 6.568, 9.764], [8.765, 2.224, 10.364], [8.615, 4.327, 12.45], [3.184, 0.397, 16.277], [7.872, 6.982, 7.74], [10.147, 10.115, 5.638], [5.003, 0.852, 5.403], [4.349, 3.812, 14.003], [0.436, 7.834, 9.889], [0.218, 3.897, 7.659], [4.19, 6.617, 10.678], [7.084, 6.43, 14.505], [9.927, 5.966, 6.223], [1.153, 6.205, 8.222], [6.498, 9.943, 11.996], [7.592, 0.254, 5.412], [3.941, 0.298, 17.738], [3.555, 4.084, 8.167], [7.193, 1.96, 10.248], [3.624, 6.177, 12.197], [4.076, 10.021, 15.235], [9.968, 10.311, 11.622], [6.264, 4.364, 6.408], [0.858, 6.056, 15.543], [10.172, 10.18, 10.007], [1.263, 5.815, 11.231], [4.898, 4.13, 9.08], [9.174, 1.213, 11.608], [6.743, 2.852, 5.958], [3.355, 4.049, 6.541], [7.117, 7.371, 12.161], [0.94, 9.397, 7.791], [4.732, 4.597, 5.852], [8.635, 9.6, 5.94], [7.475, 8.597, 9.854], [4.618, 9.544, 22.782], [8.831, 2.516, 18.94], [6.438, 9.745, 16.697], [8.595, 4.339, 21.029], [5.829, 0.545, 18.119], [7.387, 0.798, 24.541], [2.089, 9.543, 22.576], [0.847, 2.545, 24.164], [7.387, 7.801, 24.553], [8.168, 7.784, 20.762], [7.387, 4.294, 24.548], [4.944, 4.299, 24.59], [4.503, 4.625, 19.148], [4.944, 7.793, 24.593], [4.622, 2.547, 22.777], [2.492, 8.751, 18.725], [4.69, 4.521, 17.217], [8.248, 10.25, 18.627], [8.838, 3.824, 16.43], [3.095, 6.108, 19.014], [6.092, 2.545, 24.17], [9.866, 9.544, 22.785], [4.812, 3.096, 15.886], [6.25, 1.116, 20.021], [7.524, 2.602, 20.463], [4.945, 0.797, 24.593], [7.338, 6.054, 22.592], [6.091, 9.544, 24.174], [4.556, 7.741, 17.174], [0.655, 7.659, 20.609], [8.453, 9.581, 16.408], [0.842, 6.045, 24.166], [4.282, 7.856, 19.211], [1.62, 9.38, 20.464], [6.254, 2.098, 16.97], [3.504, 7.795, 23.061], [6.086, 6.046, 24.174], [0.655, 0.947, 20.765], [6.583, 4.102, 15.236], [8.751, 7.797, 23.075], [8.659, 0.757, 20.945], [7.337, 9.546, 22.588], [7.579, 5.885, 20.214], [4.621, 6.047, 22.774], [10.199, 4.299, 24.595], [5.68, 6.402, 19.622], [2.14, 7.798, 24.54], [8.908, 0.899, 15.895], [9.867, 6.049, 22.78], [1.797, 6.055, 20.526], [7.419, 9.635, 20.391], [3.201, 1.95, 15.881], [3.507, 4.296, 23.058], [9.936, 8.474, 17.051], [4.476, 6.319, 14.782], [2.094, 2.548, 22.576], [3.154, 0.714, 20.859], [2.14, 4.292, 24.533], [7.788, 2.309, 15.099], [3.509, 0.795, 23.059], [8.755, 4.297, 23.073], [10.2, 0.797, 24.593], [9.87, 2.549, 22.781], [0.846, 9.543, 24.165], [6.292, 4.05, 19.919], [8.757, 0.796, 23.07], [2.14, 0.793, 24.529], [3.514, 2.795, 18.959], [10.247, 3.927, 18.117], [2.091, 6.052, 22.58], [10.198, 7.793, 24.597], [7.342, 2.551, 22.587], [3.263, 7.876, 20.985], [3.253, 4.348, 20.958], [0.904, 10.458, 12.375], [9.751, 6.345, 15.312], [1.177, 8.775, 17.267], [5.255, 0.238, 13.129], [9.877, 0.866, 19.286], [8.774, 3.255, 13.661], [5.532, 8.633, 13.779], [0.832, 4.842, 16.67], [8.708, 5.428, 18.526], [2.983, 6.945, 9.701], [1.647, 7.314, 16.224], [5.316, 8.239, 15.53], [0.732, 2.124, 18.521], [5.735, 9.211, 19.449], [1.525, 5.865, 14.01], [5.545, 5.298, 13.535], [0.818, 4.427, 19.798], [2.12, 2.368, 20.234], [7.994, 5.619, 16.326], [9.315, 8.945, 12.286], [8.573, 7.559, 13.244], [6.172, 1.339, 14.423], [1.926, 8.077, 12.51], [1.704, 10.24, 16.361], [7.198, 7.202, 16.943], [8.165, 8.689, 14.691]]}, "structure_after_r2SCAN": {"cell_angstrom": [10.5, 10.5, 30.0], "elements": "O O O O Si O O Si Si Si O O Si O O O O Si Si O O O O O Si Si O Si O O O O O Si Si Si O Si Si Si Si O O O O O O Si O O O O O O O O O O Si Si Si O O Si O O Si O O O Si O O O O O Hf O O Hf O O O O Hf O O O O O O O Hf O Hf O Hf O O Hf O O Hf Hf Hf Hf O Hf Hf O O Hf O O Hf O O O O O O Hf Hf O Hf O O O O O Hf Hf Hf O O Hf O Hf O O Hf O O O O O O O Ti Ti Ti O O O O O O U O O O U O U U O Ti O O O O O", "tags": "1011010000011000100100010110010101111111100011011001010111101110100100012111122221221221111122111222111211122112121221212111211212122222122112221111111111111111111111111111", "positions_angstrom": [[2.283, 9.625, 10.277], [8.428, 9.501, 7.549], [1.185, 2.482, 9.728], [0.838, 9.673, 18.73], [6.46, 1.243, 6.073], [9.416, 5.958, 12.611], [7.334, 5.438, 5.79], [0.918, 10.482, 6.587], [5.293, 10.36, 8.318], [8.407, 6.592, 6.248], [3.147, 2.494, 6.156], [9.173, 3.805, 10.87], [6.594, 8.55, 11.155], [2.041, 4.934, 6.126], [6.105, 4.55, 8.04], [6.341, 0.931, 7.665], [5.346, 0.149, 9.896], [0.314, 2.493, 8.4], [7.405, 8.448, 8.245], [3.663, 10.107, 12.555], [0.814, 1.424, 7.31], [8.409, 8.034, 5.418], [5.873, 8.886, 7.856], [5.004, 5.284, 10.225], [0.693, 5.272, 6.994], [5.72, 1.614, 10.534], [5.219, 1.684, 12.066], [3.574, 0.929, 6.201], [9.287, 2.164, 8.793], [4.869, 2.709, 9.755], [3.861, 0.274, 7.677], [5.156, 7.93, 10.747], [2.281, 0.068, 5.689], [0.917, 9.32, 9.403], [2.279, 9.596, 11.922], [2.089, 6.461, 12.525], [7.163, 4.551, 12.281], [1.454, 6.576, 9.742], [8.828, 2.281, 10.355], [8.863, 4.458, 12.305], [3.65, 0.356, 16.107], [7.872, 6.982, 7.74], [10.147, 10.115, 5.638], [5.003, 0.852, 5.403], [4.735, 3.828, 13.9], [0.49, 7.843, 9.911], [0.218, 3.897, 7.659], [4.238, 6.629, 10.65], [7.449, 6.409, 14.435], [9.927, 5.966, 6.223], [1.153, 6.205, 8.222], [6.547, 9.9, 12.06], [7.592, 0.254, 5.412], [4.27, 0.212, 17.612], [3.555, 4.084, 8.167], [7.239, 2.029, 10.357], [3.725, 6.228, 12.194], [4.686, 10.13, 15.051], [10.06, 10.395, 11.622], [6.264, 4.364, 6.408], [1.133, 5.882, 15.515], [10.232, 10.207, 10.02], [1.369, 5.798, 11.2], [4.898, 4.13, 9.08], [9.261, 1.293, 11.625], [6.743, 2.852, 5.958], [3.355, 4.049, 6.541], [7.25, 7.34, 12.053], [0.94, 9.397, 7.791], [4.732, 4.597, 5.852], [8.635, 9.6, 5.94], [7.524, 8.642, 9.847], [5.223, 9.396, 22.597], [9.361, 2.322, 18.765], [6.834, 9.688, 16.733], [9.206, 4.186, 20.847], [6.122, 0.505, 18.096], [7.992, 0.65, 24.357], [2.694, 9.395, 22.391], [1.452, 2.397, 23.979], [7.991, 7.653, 24.369], [8.718, 7.664, 20.596], [7.991, 4.146, 24.363], [5.548, 4.151, 24.406], [5.147, 4.503, 18.973], [5.548, 7.645, 24.408], [5.227, 2.399, 22.592], [2.986, 8.602, 18.566], [5.67, 4.446, 17.095], [8.806, 10.126, 18.452], [9.15, 3.665, 16.338], [3.695, 5.932, 18.799], [6.696, 2.397, 23.986], [10.47, 9.396, 22.6], [5.352, 2.943, 15.691], [6.804, 0.982, 19.95], [8.091, 2.469, 20.312], [5.55, 0.649, 24.408], [7.943, 5.906, 22.408], [6.695, 9.396, 23.989], [4.91, 7.82, 16.959], [1.209, 7.45, 20.459], [8.84, 9.675, 16.309], [1.446, 5.897, 23.982], [4.819, 7.718, 18.97], [2.141, 9.166, 20.299], [6.684, 1.961, 16.922], [4.108, 7.647, 22.877], [6.691, 5.898, 23.989], [1.271, 0.753, 20.573], [7.034, 4.064, 15.002], [9.356, 7.649, 22.89], [9.248, 0.607, 20.768], [7.941, 9.398, 22.404], [8.117, 5.76, 20.125], [5.225, 5.899, 22.589], [10.804, 4.151, 24.41], [6.26, 6.297, 19.431], [2.745, 7.65, 24.355], [9.35, 0.872, 15.571], [10.472, 5.901, 22.596], [2.406, 5.878, 20.329], [7.953, 9.513, 20.2], [3.65, 1.918, 15.745], [4.111, 4.148, 22.874], [10.407, 8.594, 16.61], [4.896, 6.181, 14.89], [2.698, 2.4, 22.391], [3.795, 0.627, 20.658], [2.745, 4.144, 24.348], [8.261, 2.329, 14.827], [4.113, 0.647, 22.874], [9.359, 4.149, 22.889], [10.805, 0.649, 24.408], [10.474, 2.401, 22.596], [1.45, 9.395, 23.981], [6.832, 3.946, 19.939], [9.362, 0.648, 22.886], [2.745, 0.645, 24.345], [4.221, 2.653, 18.758], [10.712, 3.757, 17.98], [2.695, 5.904, 22.395], [10.802, 7.645, 24.413], [7.947, 2.403, 22.402], [3.826, 7.71, 20.785], [3.82, 4.199, 20.767], [1.0, 10.495, 12.375], [10.002, 6.152, 15.481], [1.629, 8.682, 17.074], [5.295, 0.246, 13.117], [10.457, 0.711, 19.142], [9.198, 3.408, 13.487], [5.477, 8.25, 13.581], [1.253, 4.57, 16.492], [9.174, 5.274, 18.397], [3.037, 6.968, 9.67], [1.967, 7.073, 16.252], [5.909, 8.252, 15.368], [1.274, 1.965, 18.343], [6.222, 9.117, 19.324], [1.683, 5.809, 13.953], [5.805, 5.388, 13.437], [1.39, 4.278, 19.584], [2.738, 2.225, 20.017], [8.193, 5.416, 16.328], [9.364, 9.07, 12.326], [8.667, 7.591, 13.148], [6.46, 1.547, 14.358], [1.957, 8.075, 12.501], [2.247, 10.057, 16.073], [7.546, 7.063, 16.928], [8.052, 8.751, 14.668]]}, "run_times": ["melt and quench of 2 cells with the learned potential PET-MAD, 64 runs (172 atoms): 2,239 to 7,518 s each on 4 vCPUs (AMD EPYC, Intel Xeon).", "r²SCAN relaxation, 127 runs (172 atoms): 419 to 7,161 s each on 16 vCPUs (AMD EPYC, Intel Xeon).", "HSE06 single point, 3 runs (172 atoms): 728 to 854 s each on 16 vCPUs (AMD EPYC)."]}